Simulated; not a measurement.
{"material": "amorphous Dy₀.₈Mg₀.₂O₁.₄ on InP", "family": "amorphous insulators on silicon, germanium and other cubic channels", "design": {"channel": "InP", "host": "Dy", "guest": "Mg", "share": 0.2, "nitrogen": 0}, "what": "one cell of amorphous Dy₀.₈Mg₀.₂O₁.₄", "formula": "Dy32Mg8O56", "method": "Quenched from the melt with the learned potential PET-MAD, which also gave the vibrations, and relaxed with its cell in r²SCAN (our DFT code). The gap with vibrations is from one snapshot, so its difference from the gap at rest is noisy. A gap is at Γ. It passes over one filled level for every 20 anions, and up to as many empty ones that are spread over fewer than ten atoms. The optical permittivity is from r²SCAN in VASP.", "check_against_measurements": {"summary": "This method failed its check, against internal photoemission from one group on 12 channels and photoemission from seven groups on silicon. Between channels, a change in the insulator's conduction edge over the channel's valence edge was 0.68 eV off (root mean square), where 0.5 was allowed and predicting no change gives 0.70. A change of insulator was 0.69 eV off for electrons, against 0.64, and 0.87 for holes, against 0.92. Without silica, both were about twice as far off as predicting no change. Against internal photoemission, the conduction edges of insulators other than silica lay 0.5 eV too low on silicon, on average, and 0.5 eV too high on germanium. Barriers for holes were 0.7 eV too high on average, and Al₂O₃'s and HfO₂'s on silicon 0.9 to 2.3 eV too high. Nine of the alloy channels weren't compared, SiGe among them. The channel's gap, which the barrier for electrons subtracts, is unchecked, as are the density, the permittivity and the bonds.", "properties": {}}, "known_limit": "Where our DFT code holds a lanthanide's 4f shell in the core, it uses pslibrary's PAW files with an added f projector. That projector was set by agreement with VASP, so a repeat in VASP isn't wholly independent.", "caveats": ["The learned potential treated Dy as Y. DFT has Dy with its 4f shell in the core, so the edges leave out any 4f levels.", "By our own rule, a cell is partly crystallised if its cations' strongest Bragg peak is over half a perfect crystal's. Glassy ones have 0.15 to 0.4 of it, and some lie between.", "The hybrid's gaps of these glasses can miss those of real films by about 2 eV either way. Silica's is 9.9 eV against a measured 8.9 (Afanas'ev and Stesmans, 2000)."], "quench_ps": 13.8, "partly_crystallised": false, "density_g_cm3": 7.381, "optical_permittivity_zz": 3.68, "gap_ev": {"r2scan": 3.512, "hse06": 4.487, "dielectric_dependent_pbe0": 5.414, "dielectric_dependent_pbe0_with_vibrations": 5.213}, "cations": {"Dy": {"anions_around": 5.969, "median_bond_angstrom": 2.274}, "Mg": {"anions_around": 4.625, "median_bond_angstrom": 2.019}}, "largest_force_left_ev_angstrom": 0.013, "structure_from_learned_potential": {"lattice_angstrom": [[11.256, 0.0, 0.0], [0.0, 11.256, 0.0], [0.0, 0.0, 11.256]], "sites_fractional": [["Dy", 0.8663, 0.7699, 0.2085], ["Dy", 0.8197, 0.3766, 0.6002], ["O", 0.7131, 0.343, 0.1361], ["Dy", 0.8923, 0.1683, 0.3893], ["O", 0.1974, 0.0009, 0.9924], ["O", 0.2574, 0.1968, 0.1429], ["O", 0.0042, 0.01, 0.4505], ["Dy", 0.4095, 0.1147, 0.4733], ["O", 0.9511, 0.7461, 0.6204], ["Dy", 0.3644, 0.679, 0.5588], ["O", 0.4322, 0.9719, 0.3142], ["O", 0.7527, 0.7048, 0.046], ["Dy", 0.5982, 0.8932, 0.7311], ["Mg", 0.7904, 0.7791, 0.8895], ["O", 0.2483, 0.4813, 0.2073], ["O", 0.6832, 0.9224, 0.1805], ["O", 0.6659, 0.2612, 0.6533], ["O", 0.0456, 0.5103, 0.3532], ["O", 0.6809, 0.5116, 0.566], ["Mg", 0.4048, 0.7877, 0.2786], ["Dy", 0.6565, 0.535, 0.089], ["O", 0.952, 0.7396, 0.873], ["Dy", 0.5501, 0.2907, 0.2499], ["O", 0.0057, 0.7711, 0.3712], ["Dy", 0.6996, 0.0717, 0.044], ["O", 0.1916, 0.7738, 0.5827], ["Dy", 0.3635, 0.8086, 0.8869], ["O", 0.8238, 0.3476, 0.4047], ["O", 0.5109, 0.4645, 0.3608], ["Mg", 0.0501, 0.3388, 0.8452], ["Dy", 0.3652, 0.0372, 0.132], ["Dy", 0.5841, 0.5893, 0.7776], ["Dy", 0.5823, 0.7988, 0.0647], ["Dy", 0.0348, 0.5943, 0.9594], ["O", 0.3839, 0.845, 0.0901], ["O", 0.535, 0.0339, 0.601], ["O", 0.4693, 0.413, 0.1039], ["Dy", 0.8662, 0.8855, 0.5155], ["O", 0.8903, 0.1891, 0.5915], ["O", 0.7794, 0.5745, 0.2493], ["O", 0.7646, 0.9893, 0.67], ["Dy", 0.1371, 0.8473, 0.0878], ["Dy", 0.2109, 0.4062, 0.4011], ["Dy", 0.6491, 0.6171, 0.3941], ["O", 0.646, 0.1897, 0.8887], ["O", 0.3374, 0.2596, 0.3596], ["O", 0.9613, 0.9233, 0.1122], ["Dy", 0.0575, 0.6414, 0.5061], ["O", 0.5032, 0.753, 0.4342], ["O", 0.8637, 0.1529, 0.9691], ["O", 0.2601, 0.7132, 0.3382], ["O", 0.6539, 0.4498, 0.9117], ["O", 0.7562, 0.0337, 0.4203], ["Dy", 0.2672, 0.3576, 0.0425], ["Dy", 0.2304, 0.1143, 0.8457], ["Mg", 0.4155, 0.5298, 0.2236], ["O", 0.1917, 0.9699, 0.2361], ["O", 0.9898, 0.2103, 0.2245], ["O", 0.1863, 0.7488, 0.9051], ["O", 0.1246, 0.2359, 0.9564], ["O", 0.0425, 0.6784, 0.1315], ["Dy", 0.1721, 0.1525, 0.309], ["Dy", 0.1615, 0.8854, 0.4103], ["Dy", 0.2884, 0.4058, 0.7242], ["Dy", 0.5358, 0.3774, 0.5376], ["Mg", 0.804, 0.3492, 0.9562], ["O", 0.4084, 0.0056, 0.8318], ["O", 0.667, 0.9203, 0.9218], ["O", 0.5785, 0.2111, 0.4232], ["O", 0.755, 0.7847, 0.3883], ["O", 0.0885, 0.0146, 0.7477], ["O", 0.3969, 0.2614, 0.6232], ["O", 0.5055, 0.6757, 0.9347], ["O", 0.5304, 0.15, 0.1119], ["O", 0.1719, 0.4669, 0.8825], ["Dy", 0.0748, 0.8216, 0.7514], ["Dy", 0.8982, 0.4208, 0.2356], ["Dy", 0.0256, 0.1097, 0.0639], ["Mg", 0.5451, 0.3133, 0.9768], ["O", 0.443, 0.5133, 0.658], ["O", 0.2181, 0.5176, 0.5597], ["O", 0.087, 0.2666, 0.4419], ["O", 0.2302, 0.0548, 0.485], ["O", 0.6994, 0.7337, 0.7496], ["O", 0.9304, 0.4454, 0.0337], ["Dy", 0.6168, 0.9212, 0.3595], ["Dy", 0.8147, 0.1491, 0.7755], ["O", 0.4446, 0.762, 0.7126], ["Dy", 0.0841, 0.1374, 0.5921], ["Mg", 0.1425, 0.6143, 0.2518], ["Dy", 0.5025, 0.1672, 0.759], ["Mg", 0.6808, 0.1191, 0.5486], ["O", 0.3852, 0.2853, 0.8813], ["O", 0.5307, 0.6633, 0.2063], ["O", 0.1543, 0.2659, 0.7195], ["O", 0.885, 0.3412, 0.7909]]}, "structure_after_r2scan": {"lattice_angstrom": [[11.243, 0.072, 0.1], [0.072, 11.214, 0.033], [0.1, 0.033, 11.226]], "sites_fractional": [["Dy", 0.8619, 0.7703, 0.2072], ["Dy", 0.8185, 0.3771, 0.5997], ["O", 0.7118, 0.3414, 0.1358], ["Dy", 0.8933, 0.1682, 0.3889], ["O", 0.1968, 0.0003, 0.9923], ["O", 0.2597, 0.1978, 0.1396], ["O", 0.0054, 0.0104, 0.4539], ["Dy", 0.4092, 0.1148, 0.4735], ["O", 0.9541, 0.7491, 0.625], ["Dy", 0.3664, 0.6777, 0.5613], ["O", 0.4311, 0.9735, 0.312], ["O", 0.7529, 0.7032, 0.045], ["Dy", 0.5975, 0.8926, 0.7339], ["Mg", 0.7895, 0.7762, 0.887], ["O", 0.246, 0.481, 0.2063], ["O", 0.6849, 0.9181, 0.1809], ["O", 0.6657, 0.2611, 0.652], ["O", 0.0444, 0.5118, 0.3577], ["O", 0.6772, 0.5118, 0.5654], ["Mg", 0.4042, 0.7876, 0.2803], ["Dy", 0.6575, 0.5333, 0.0884], ["O", 0.9524, 0.7409, 0.8732], ["Dy", 0.5452, 0.2889, 0.2477], ["O", 0.005, 0.7747, 0.3758], ["Dy", 0.7007, 0.0698, 0.043], ["O", 0.1939, 0.775, 0.5852], ["Dy", 0.3635, 0.8078, 0.8889], ["O", 0.8228, 0.3484, 0.4043], ["O", 0.5073, 0.4647, 0.3599], ["Mg", 0.0488, 0.3403, 0.8468], ["Dy", 0.3662, 0.0363, 0.1287], ["Dy", 0.5838, 0.5881, 0.7753], ["Dy", 0.5818, 0.7987, 0.0651], ["Dy", 0.0351, 0.5967, 0.9617], ["O", 0.3816, 0.8418, 0.0912], ["O", 0.5347, 0.0321, 0.6003], ["O", 0.4684, 0.4144, 0.1018], ["Dy", 0.8673, 0.8825, 0.5125], ["O", 0.8887, 0.1892, 0.589], ["O", 0.7795, 0.5746, 0.2478], ["O", 0.7629, 0.989, 0.6689], ["Dy", 0.1379, 0.8473, 0.0919], ["Dy", 0.211, 0.4074, 0.4018], ["Dy", 0.6467, 0.616, 0.392], ["O", 0.6468, 0.1874, 0.8865], ["O", 0.3391, 0.2592, 0.3568], ["O", 0.9614, 0.9244, 0.1136], ["Dy", 0.0618, 0.644, 0.51], ["O", 0.5015, 0.7538, 0.4343], ["O", 0.8642, 0.1537, 0.9687], ["O", 0.258, 0.7118, 0.3384], ["O", 0.6551, 0.4501, 0.9098], ["O", 0.7584, 0.032, 0.4173], ["Dy", 0.2683, 0.36, 0.0398], ["Dy", 0.2294, 0.1153, 0.8444], ["Mg", 0.4129, 0.531, 0.2225], ["O", 0.1924, 0.9708, 0.2365], ["O", 0.9926, 0.2124, 0.2242], ["O", 0.1861, 0.7484, 0.9083], ["O", 0.1262, 0.2371, 0.9568], ["O", 0.0393, 0.6785, 0.1341], ["Dy", 0.1744, 0.1546, 0.3073], ["Dy", 0.162, 0.8876, 0.4125], ["Dy", 0.2881, 0.4054, 0.7237], ["Dy", 0.5367, 0.3762, 0.5355], ["Mg", 0.8061, 0.3472, 0.9569], ["O", 0.4108, 0.0042, 0.8355], ["O", 0.6673, 0.9196, 0.9217], ["O", 0.5789, 0.2092, 0.4215], ["O", 0.7532, 0.7827, 0.3888], ["O", 0.0846, 0.0184, 0.7523], ["O", 0.3973, 0.26, 0.6226], ["O", 0.5077, 0.6771, 0.9348], ["O", 0.5308, 0.1485, 0.1095], ["O", 0.1711, 0.4679, 0.8818], ["Dy", 0.0769, 0.8244, 0.7537], ["Dy", 0.9013, 0.4228, 0.2373], ["Dy", 0.0253, 0.1105, 0.0636], ["Mg", 0.5471, 0.314, 0.9745], ["O", 0.4431, 0.5121, 0.6581], ["O", 0.2194, 0.5173, 0.5614], ["O", 0.0866, 0.2688, 0.4417], ["O", 0.2293, 0.0562, 0.486], ["O", 0.7003, 0.7321, 0.7478], ["O", 0.9304, 0.4451, 0.032], ["Dy", 0.6167, 0.9219, 0.3608], ["Dy", 0.815, 0.1482, 0.7745], ["O", 0.4458, 0.7595, 0.7136], ["Dy", 0.0824, 0.1398, 0.593], ["Mg", 0.1399, 0.6149, 0.2538], ["Dy", 0.5033, 0.1663, 0.7591], ["Mg", 0.6814, 0.1168, 0.5479], ["O", 0.3865, 0.2868, 0.8796], ["O", 0.5314, 0.6625, 0.2069], ["O", 0.1542, 0.2665, 0.719], ["O", 0.8857, 0.339, 0.7879]]}, "run_times": ["r²SCAN and HSE06 on the channel's crystal in our DFT code (8 atoms): 28 s on 16 vCPUs (AMD EPYC).", "melt, quench and vibrations of the glass with PET-MAD, 6 runs (96 atoms): 2,315 to 2,962 s each on 4 vCPUs (AMD EPYC).", "r²SCAN relaxation of the glass in our DFT code, 6 runs (96 atoms): 80 to 726 s each on 16 vCPUs (AMD EPYC, Intel Xeon).", "levels of the glass in our DFT code, once with HSE06 and twice with dielectric-dependent PBE0, 6 runs (96 atoms): 178 to 301 s each on 16 vCPUs (AMD EPYC, Intel Xeon).", "melt and quench of the insulator on the channel with PET-MAD, 10 runs (244 atoms): 719 to 1,445 s each on 16 vCPUs (AMD EPYC, Intel Xeon).", "r²SCAN relaxation of the stack in our DFT code, 10 runs (244 atoms): 234 to 783 s each on 16 vCPUs (AMD EPYC, Intel Xeon)."]}